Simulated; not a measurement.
{"formula": "Sc6SbO12", "space_group": "R-3", "property": "band gap", "method": {"name": "HSE06, without phonons or spin–orbit coupling", "program": "dft", "known_error": "In our tests HSE06 and r²SCAN disagreed on which magnets are half-metals, as on Co₂MnSi and Co₂FeSi, and we have no test of one spin's gap against measurement."}, "notes": ["HSE06 exaggerates a metal's splitting of the spins, and can make a half-metal of one that really has no such gap, or no moments.", "The calculation keeps the crystal's symmetry, so it could miss a gap that needs orbitals or charges to order, or atoms to pair.", "The remaining notes are on the crystal's structure and ground state.", "Without a U, r²SCAN can turn an insulating oxide or halide with moments into a metal.", "r²SCAN can give a metal moments that are too large, or that the real one lacks, and can choose the wrong order."], "caution": "The crystal's structure or ground state is in some doubt; see the notes after the results.", "structure": {"cell": {"a": 9.279, "c": 8.709}, "sites": [["Sc", "18f", 0.0391, 0.2532, 0.6453], ["Sb", "3a", 0, 0, 0], ["O", "18f", 0.03, 0.1958, 0.8831], ["O", "18f", 0.0283, 0.2156, 0.3951]], "relaxed_in": "r²SCAN", "starting_structure": "a calculated one from the Alexandria database"}, "values": {"band_gap_eV": 0.0, "gap_of_one_spin_eV": 5.83, "sizes_of_the_largest_moments_within_atomic_spheres_μB": {"O": 0.15}}, "ground_state": {"method": "r²SCAN", "program": "dft", "energy_above_hull_meV_per_atom": 52, "band_gap_eV": 0.0, "band_gap_with_spin_orbit_eV": 0.0, "magnetic_order": "ferromagnetic", "kind_of_order_is_decided_in_this_method": false}, "notes_on_the_results": {"notes": ["It is a half-metal in HSE06: the majority spin has a gap of 5.83 eV, with the Fermi level about 0.3 eV above the gap's lower edge.", "In r²SCAN it is a half-metal too.", "The remaining notes are on the crystal's structure and ground state.", "The magnetic order is undecided, since no order with opposed spins was tried.", "The ground state's Fermi level lies about 0.2 eV below a gap of about 4.3 eV, with 1 hole between them for every 19 atoms."]}, "run_times": {"this_property": ["HSE06 single point with band energies (19 atoms, 81 k-points, bands at 14 k-points, spin-polarised): 12 min on 16 vCPUs (AMD EPYC)."]}}